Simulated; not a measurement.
{"formula": "Fr2Fe2Cl7", "space_group": "Cm", "property": "magnetic ground state among collinear orders", "method": {"name": "r²SCAN+U+rVV10 (U = 2.5 eV on Fe)", "program": "dft", "known_error": "On oxides and halides with a U in our tests, it told rightly whether a magnet has a net moment or is an antiferromagnet in 158 of 184, missed measured ordered moments by 0.3 μB on average, and gave an order to 10 of 11 that really have none."}, "notes": ["The moments are spins alone, and a site's is that within a sphere whose radius is about 0.4 of its atom's shortest bond.", "A label such as Fe1 counts that element's sites, in the structure's order.", "The values with spin–orbit coupling rest on a further run, with no atom moved and the spins started along c. All the others leave it out.", "Nearly all the compounds of Fr from which the hull is built are copies of like elements' compounds, so a missing competing phase is likelier than usual.", "In our tests on five chlorides and bromides, the gap in r²SCAN with a U was up to 1.5 eV too narrow.", "With a U, an order of the d orbitals can distort a crystal far more than it really does."], "caution": "Some of these results are doubtful; see the notes after them.", "structure": {"cell": {"a": 11.624, "b": 12.383, "c": 6.132, "beta": 120.73}, "sites": [["Fr", "4b", 0, 0.2043, 0], ["Fe", "2a", 0.238, 0, 0.6139], ["Fe", "2a", 0.7162, 0, 0.3433], ["Cl", "2a", 0.262, 0, 0.2754], ["Cl", "2a", 0.5032, 0, 0.0263], ["Cl", "2a", 0.7279, 0, 0.7132], ["Cl", "4b", 0.1837, 0.1643, 0.6886], ["Cl", "4b", 0.3131, 0.3512, 0.3157]], "relaxed_in": "r²SCAN+U+rVV10 (U = 2.5 eV on Fe)", "starting_structure": "a guess, made by putting other elements into another crystal's structure, with its cell estimated from like compounds, by learned potentials and a fit to DFT's volumes"}, "values": {"magnetic_order": "antiferromagnetic", "kind_of_order_is_decided_in_this_method": false, "net_moment_μB_per_formula_unit": 0.0, "site_moments_μB": {"Fe1": [3.5, -3.5], "Fe2": [3.86, -3.86], "Cl2": [0.13, -0.13], "Cl1": [0.08, -0.08], "Cl3": [0.15, -0.15], "Cl4": [0.06, -0.06], "Cl5": [0.14, -0.14]}, "with_spin_orbit": {"sizes_of_spin_moments_μB": {"Fe": {"from": 3.49, "to": 3.86}, "Cl": 0.11}}, "without_it_on_the_same_k_points": {"sizes_of_spin_moments_μB": {"Fe": {"from": 3.5, "to": 3.86}, "Cl": 0.11}}, "list_of_orders": [{"order": "the ground state's order (spins opposed in none of the Fe1–Fe2 pairs at 5.05 Å, all at 5.41 Å, all of the Fe1–Fe1 pairs at 6.13 Å and none of the Fe1–Fe2 pairs at 6.38 Å)", "energy_meV_per_magnetic_atom": -0.5}, {"order": "spins opposed in none of the Fe1–Fe2 pairs at 5.05 Å, all at 5.41 Å, none of the Fe1–Fe1 pairs at 6.13 Å and half of the Fe1–Fe2 pairs at 6.38 Å", "energy_meV_per_magnetic_atom": -0.5}, {"order": "spins opposed in none of the Fe1–Fe2 pairs at 5.05 Å, all at 5.41 Å, all of the Fe1–Fe1 pairs at 6.13 Å and all of the Fe1–Fe2 pairs at 6.38 Å", "energy_meV_per_magnetic_atom": -0.4}, {"order": "parallel spins", "energy_meV_per_magnetic_atom": 0}, {"order": "spins opposed in all of the Fe1–Fe2 pairs at 5.05 Å, all at 5.41 Å, none of the Fe1–Fe1 pairs at 6.13 Å and all of the Fe1–Fe2 pairs at 6.38 Å", "energy_meV_per_magnetic_atom": 24}]}, "ground_state": {"method": "r²SCAN+U+rVV10", "program": "dft", "energy_above_hull_meV_per_atom": 102}, "notes_on_the_results": {"notes": ["By their coarse meshes of k-points, the list's energies can be several meV off.", "The crystal's relaxation began in space group C2/m with 11 atoms in the primitive cell, and didn't keep that symmetry.", "The magnetic order is undecided, since the lowest states are too close to rank with confidence. One of them has a net moment of 9.0 μB per formula unit, and the values are for another. Spins are parallel out to 5.05 Å, and opposed in all of the Fe1–Fe2 pairs at 5.41 Å and in all of the Fe1–Fe1 pairs at 6.13 Å. The pairs that Cl bridges at over 140° are Fe–Cl–Fe at 5.05 Å (178°), all parallel.", "This is the lowest state found from 35 collinear starts. The list's distances and energies, per Fe, are from rougher runs with fewer k-points, on one structure close to the final one. With the two compared states relaxed and with the full k-points, this state lies 0.5 meV per Fe below parallel spins. The list leaves out further states.", "The electrons with a U may settle in several states, and this is the lowest that a search found in this cell. The orbitals with a U have less symmetry than the starting structure, and the atoms were free to follow."]}}